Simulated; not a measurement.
{"formula": "Ba2Tb2Cu2Ti2O11", "space_group": "P4/mmm", "property": "electric field gradients and quadrupole couplings", "method": {"name": "r²SCAN+U (U = 3 eV on Cu and 1.4 eV on Ti)", "program": "our DFT code", "known_error": "In our tests on 74 crystals, none a known magnet or with a U, 83 quadrupole couplings lay typically 10% from the measured ones, but small ones can be far off, and in four salts with nearly degenerate d orbitals Fe's Mössbauer splittings were mostly 1.6 to 3 times too large."}, "notes": ["The gradients are for atoms at rest. Vzz is the tensor's principal value of largest size. A coupling is the size of eQVzz/h, for the isotope's tabulated quadrupole moment Q (Stone, IAEA, INDC(NDS)-0833, 2021). A site's number counts its element's sites in the structure's order.", "The gradients are those of the magnetic state, whose order, uneven filling of the orbitals or slight distortion can give a site a gradient or an asymmetry that the structure's symmetry forbids. Where it makes a site's atoms differ, the largest is given. An NQR line leaves out the hyperfine field of that order, which would split it.", "Any hyperfine field from the 4f moments of Tb is left out.", "The remaining notes are on the crystal's structure and ground state.", "Tb is calculated as trivalent, with its 4f electrons held in the core, so their moment and levels are left out. Its PAW file is pslibrary's, regenerated with an added f projector that was set by agreement with VASP.", "Tb's filled 4f level can really lie above the anions' bands, and narrow the gap greatly.", "In our tests on ten oxides and oxychlorides of divalent Cu, the gap in r²SCAN with a U missed measured ones by 0.4 eV on average, and was from 1.0 too narrow to 0.4 too wide.", "r²SCAN+U can choose the wrong magnetic order, or give one to a crystal that really has none."], "caution": "The crystal's structure or ground state is in some doubt; see the notes after the results.", "structure": {"cell": {"a": 3.88, "c": 15.687}, "sites": [["Ba", "2g", 0, 0, 0.2689], ["Tb", "1a", 0, 0, 0], ["Tb", "1b", 0, 0, 0.5], ["Cu", "2h", 0.5, 0.5, 0.3965], ["Ti", "2h", 0.5, 0.5, 0.1249], ["O", "1c", 0.5, 0.5, 0], ["O", "2h", 0.5, 0.5, 0.2435], ["O", "4i", 0, 0.5, 0.1101], ["O", "4i", 0, 0.5, 0.4085]], "relaxed_in": "r²SCAN+U (U = 3 eV on Cu and 1.4 eV on Ti)", "starting_structure": "a calculated one from the Materials Project"}, "values": {"sites": {"Ba": {"Vzz_1e21_V_per_m2": 6.21, "asymmetry": 0.0, "isotope": "137Ba", "quadrupole_coupling_size_MHz": 35.4, "highest_NQR_line_MHz": 17.7}, "Tb1": {"Vzz_1e21_V_per_m2": null}, "Tb2": {"Vzz_1e21_V_per_m2": null}, "Cu": {"Vzz_1e21_V_per_m2": -9.88, "asymmetry": 0.0, "Vzz_axis": "along c", "isotope": "63Cu", "quadrupole_coupling_size_MHz": 52.6, "highest_NQR_line_MHz": 26.3}, "Ti": {"Vzz_1e21_V_per_m2": -4.33, "asymmetry": 0.0, "isotope": "49Ti", "quadrupole_coupling_size_MHz": 25.9, "highest_NQR_line_MHz": 5.55}, "O1": {"Vzz_1e21_V_per_m2": 0.3, "asymmetry": 0.0, "isotope": "17O", "quadrupole_coupling_size_MHz": 0.188, "highest_NQR_line_MHz": 0.056}, "O2": {"Vzz_1e21_V_per_m2": 0.25, "asymmetry": 0.0, "isotope": "17O", "quadrupole_coupling_size_MHz": 0.155, "highest_NQR_line_MHz": 0.047}, "O3": {"Vzz_1e21_V_per_m2": -1.45, "asymmetry": 0.44, "isotope": "17O", "quadrupole_coupling_size_MHz": 0.899, "highest_NQR_line_MHz": 0.261}, "O4": {"Vzz_1e21_V_per_m2": 9.96, "asymmetry": 0.22, "isotope": "17O", "quadrupole_coupling_size_MHz": 6.16, "highest_NQR_line_MHz": 1.83}}}, "ground_state": {"method": "r²SCAN+U", "program": "our DFT code", "energy_above_hull_meV_per_atom": 37, "magnetic_order_without_4f_moments": "antiferromagnetic"}, "notes_on_the_results": {"notes": ["In 10²¹ V/m², Vzz comes out as −0.62 (asymmetry 0.00) at Tb1 and −3.3 (asymmetry 0.00) at Tb2. That isn't given as a value, since the 4f electrons are frozen as a round shell, which leaves out their own gradient.", "By Löwdin's projections, Cu's d orbitals hold 9.33 electrons, and dxy + dx²−y² − (dxz + dyz)/2 − dz² is −0.55, with z along the axis of Vzz. These counts move charge from anions to cations, so they compare only between sites with like neighbours, and to about 0.03 electron. A positive imbalance makes Vzz more positive, but uneven p orbitals, which aren't counted, often outweigh it.", "The remaining notes are on the crystal's structure and ground state.", "The electrons with a U may settle in several states, and this is the lowest that a search found in this cell."]}, "run_times": {"this_property": ["Our DFT code, r²SCAN+U single point with electric field gradients (38 atoms, 100 k-points, spin-polarised): 57 s on 16 vCPUs (AMD EPYC).", "Our DFT code, r²SCAN+U single point (38 atoms, 100 k-points, spin-polarised): 59 s on 16 vCPUs (AMD EPYC).", "Together these used 31 vCPU-minutes."]}}